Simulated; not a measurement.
{"formula": "Ca12Au6Al", "space_group": "Im-3", "property": "electric field gradients and quadrupole couplings", "method": {"name": "r²SCAN", "program": "dft", "known_error": "These runs use's own PAW data, which differ from the ground state's."}, "notes": ["The gradients are for atoms at rest. Vzz is the tensor's principal value of largest size. A coupling is the size of eQVzz/h, for the isotope's tabulated quadrupole moment Q (Stone, IAEA, INDC(NDS)-0833, 2021).", "Spin–orbit coupling is left out, which can move the gradients at and beside Au. In our tests it moved some heavy elements' by next to nothing, and Bi's in Bi₂Se₃ by over half."], "caution": "Some of these results are doubtful; see the notes after them.", "values": {"sites": {"Ca": {"Vzz_1e21_V_per_m2": 1.57, "asymmetry": 0.83, "isotope": "43Ca", "quadrupole_coupling_size_MHz": 1.55, "highest_NQR_line_MHz": 0.308}, "Au": {"Vzz_1e21_V_per_m2": 19.6, "asymmetry": 0.46, "Vzz_axis": "along ⟨100⟩", "isotope": "197Au", "quadrupole_coupling_size_MHz": 259, "highest_NQR_line_MHz": 134}, "Al": {"Vzz_1e21_V_per_m2": 0.0}}}, "structure": {"cell": {"a": 10.401}, "sites": [["Ca", "24g", 0, 0.1777, 0.2965], ["Au", "12e", 0.1339, 0, 0.5], ["Al", "2a", 0, 0, 0]], "relaxed_in": "r²SCAN", "starting_structure": "a guess, made by putting other elements into a known structure and scaling its cell"}, "ground_state": {"method": "r²SCAN", "program": "dft", "energy_above_hull_meV_per_atom": 84, "magnetic_order": "none"}, "notes_on_the_results": {"notes": ["By Löwdin's projections in the DFT code, Au's d orbitals hold 9.70 electrons, and dxy + dx²−y² − (dxz + dyz)/2 − dz² is 0.00, with z along the axis of Vzz. These counts move charge from anions to cations, so they compare only between sites with like neighbours, and to about 0.03 electron. A positive imbalance makes Vzz more positive, but uneven p orbitals, which aren't counted, often outweigh it.", "The gradient at Au is less sure than the known error says. Those of linear gold(I) were 11 to 38% too small, and those of square-planar gold(III) up to 1.9 mm/s off, most of all where the measured one is near zero.", "At Ca, a coarser mesh of k-points may change the gradient by up to a quarter, or by 0.04 × 10²¹ V/m² where it is small.", "Where the asymmetry is near 1, Vzz's sign and axis say little."]}, "run_times": {"this_property": ["r²SCAN single point with electric field gradients (19 atoms, 7×7×7 k-mesh): 50 s on 4 vCPUs (Intel Xeon).", "r²SCAN single point with electric field gradients on a coarser k-mesh as a check (19 atoms, 6×6×6 k-mesh): 72 s on 4 vCPUs (Intel Xeon).", "r²SCAN single point (19 atoms, 6×6×6 k-mesh): 17 s on 16 vCPUs (AMD EPYC).", "Together these used 13 vCPU-minutes."]}}